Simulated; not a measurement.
{"formula": "ZnTe", "space_group": "P6_3mc", "property": "thermal expansion", "method": {"name": "the quasi-harmonic approximation to first order (Grüneisen's relation), by finite displacements in r²SCAN+rVV10", "program": "The DFT code for the forces and stresses, with our own scripts for the phonons and their sums", "known_error": "In our test of r²SCAN on 31 insulators without moments, mostly simple and all bonded in three dimensions, the mean coefficient near 300 K was typically 9% from the measured one, and nine in ten were within 20%, while the seven whose axes were compared, all uniaxial, were typically 1 × 10⁻⁶/K off along an axis and 4 at worst, which a crystal that expands more may exceed."}, "notes": ["The phonons are frozen waves at 4 special wavevectors, in supercells of up to 16 atoms, with the crystal pulled and pushed by up to 0.8%.", "The modes and the stiffness are kept as at 0 K, so above 300 K a real crystal's coefficient usually rises further than these do.", "The full quasi-harmonic approximation, which lets the crystal soften as it swells and here, as a simplification, takes each frequency as a straight line in the strain, tends to overshoot in insulators.", "The listed modes are at the volume of 0 K, and their Grüneisen parameters are for pressure from all sides. A single mode's is less sure than a group's, above all at a low frequency.", "Left out are defects, melting and other changes of phase, and any anharmonicity beyond the modes' shift with strain.", "A mean coefficient is over the directions, and at one temperature unless a range is named. The bulk moduli are Reuss's bound. Those at 0 and 300 K are the static lattice's at those temperatures' volumes, so they have only the softening that comes from swelling. The modes are grouped by frequency, and their Grüneisen parameters are weighted by heat capacity. Those, the thermal pressures and any compliances are at the volume of 0 K with zero-point motion, and the mean coefficient is the thermal pressure over three times the modulus there.", "Wavevectors q are in the reciprocal axes of the conventional cell.", "The values leave out spin–orbit coupling.", "The remaining notes are on the crystal's structure and ground state.", "A real form can lie above another if it is made at high pressure or temperature. DFT can also misrank two forms, as r²SCAN puts rutile above anatase, and hcp Co above bcc.", "The gap in r²SCAN+rVV10 is typically 20 to 30% too narrow, by our tests.", "With spin–orbit coupling a gap in r²SCAN+rVV10 is usually too narrow, so it needn't be nearer the real one than the gap without."], "values": {"mean_linear_expansion_at_300_K_1e-6_per_K": 8.2, "expansion_by_axis_at_300_K_1e-6_per_K": {"a": 8.2, "b": 8.2, "c": 8.1}, "thermal_pressure_by_axis_at_300_K_MPa_per_K": {"a": 1.2, "b": 1.2, "c": 1.3}, "compliances_at_0_K_per_TPa": {"S11 + S12": 9.05, "S13": -2.35, "S33": 10.8}, "mean_linear_expansion_by_temperature_1e-6_per_K": {"100 K": 4.9, "200 K": 7.5, "300 K": 8.2, "400 K": 8.4, "500 K": 8.5, "700 K": 8.6, "1000 K": 8.7, "1300 K": 8.7}, "mean_linear_expansion_from_300_to_1000_K_1e-6_per_K": 8.6, "fully_quasi_harmonic_expansion_at_300_K_1e-6_per_K": 8.6, "mean_gruneisen_parameter_at_300_K": 0.89, "mean_frequency_by_third_of_the_modes_cm-1": {"lowest": 56, "middle": 145, "highest": 183}, "gruneisen_parameter_by_third_of_the_modes": {"lowest": -0.5, "middle": 1.5, "highest": 1.8}, "part_of_mean_expansion_by_third_of_the_modes_1e-6_per_K": {"lowest": -1.6, "middle": 4.5, "highest": 5.3}, "thermal_pressure_at_300_K_MPa_per_K": 1.3, "zero_point_swelling_percent_of_volume": 0.36, "volume_at_300_K_Å3_per_atom": 28.36, "density_at_300_K_g_per_cm3": 5.65, "static_bulk_modulus_GPa": 52, "bulk_modulus_at_0_K_GPa": 51, "bulk_modulus_at_300_K_GPa": 50, "heat_capacity_at_constant_pressure_at_300_K_J_per_K_mol_atoms": 24.2, "specific_heat_at_300_K_J_per_g_K": 0.251, "calculated_wavevectors": [{"at": "q = (0, 0, 1/4)", "percent_of_zone": 6.2, "modes_as_cm-1_and_gruneisen_parameter": [[21, -0.4], [21, -0.4], [40, -1.4], [40, -1.4], [50, 1.3], [125, 1.0], [175, 1.92], [175, 1.92], [180, 1.72], [180, 1.72], [187, 1.5], [205, 1.25]]}, {"at": "q = (1/4, 0, 1/4)", "percent_of_zone": 37.5, "modes_as_cm-1_and_gruneisen_parameter": [[40, -0.6], [44, -0.3], [52, -1.0], [72, 0.1], [90, 1.2], [121, 1.2], [173, 1.83], [174, 2.04], [178, 1.85], [179, 1.93], [185, 1.61], [199, 1.24]]}, {"at": "q = (1/2, 0, 1/4)", "percent_of_zone": 18.8, "modes_as_cm-1_and_gruneisen_parameter": [[46, -1.4], [54, -1.5], [55, -0.6], [67, -0.4], [128, 1.0], [138, 1.3], [173, 1.58], [175, 2.12], [177, 1.91], [178, 1.95], [183, 1.84], [186, 1.54]]}, {"at": "q = (1/4, 1/4, 1/4)", "percent_of_zone": 37.5, "modes_as_cm-1_and_gruneisen_parameter": [[53, -0.7], [65, -0.1], [69, -0.2], [72, -0.2], [117, 1.2], [131, 1.3], [167, 1.4], [174, 1.94], [179, 2.01], [179, 2.08], [183, 1.9], [184, 1.55]]}]}, "measured": ["Measured on ZnTe (zincblende, F-43m): Grüneisen parameter 0.07 (low-temperature limit, from thermal expansion).", "Measured on ZnTe (F-43m): bulk modulus 50 GPa.", "Measured on ZnTe (zincblende, F-43m): bulk modulus 51 GPa.", "Measured on ZnTe (cubic, F-43m): density 5.636 g/cm³ (single crystal, 298 K).", "Measured on ZnTe (F-43m): density 5.7 g/cm³ (300 K).", "Measured on ZnTe (zincblende, F-43m): density 5.72 g/cm³ (300 K).", "Measured on ZnTe (F-43m): heat capacity 11.9 cal/(mol K), or 24.9 J/(K·mol of atoms).", "Measured on ZnTe (cubic, F-43m): heat capacity 51 J/(mol K) (300 K).", "Measured on ZnTe (F-43m): linear thermal expansion coefficient 8.3 10⁻⁶/K.", "Measured on ZnTe (cubic, F-43m): linear thermal expansion coefficient 8.19 10⁻⁶/K (283 K).", "Measured on ZnTe (F-43m): linear thermal expansion coefficient 8.2 10⁻⁶/K (300 K).", "Measured on ZnTe (F-43m): linear thermal expansion coefficient 8.33 10⁻⁶/K (298 K).", "Measured on ZnTe (zinc blende, F-43m): linear thermal expansion coefficient 8.36 10⁻⁶/K.", "Measured on ZnTe (zincblende, F-43m): linear thermal expansion coefficient 8.4 10⁻⁶/K (300 K).", "Measured on ZnTe (zincblende, F-43m): linear thermal expansion coefficient 8.5 10⁻⁶/K (300 K).", "Measured: volume 27.59 Å³/atom (diffraction)."], "structure": {"cell": {"a": 4.288, "c": 7.065}, "sites": [["Zn", "2b", "1/3", "2/3", 0], ["Te", "2b", "1/3", "2/3", 0.3732]], "relaxed_in": "r²SCAN+rVV10", "starting_structure": "a measured one from the Crystallography Open Database"}, "ground_state": {"method": "r²SCAN+rVV10", "program": "dft", "energy_above_hull_meV_per_atom": 6, "magnetic_order": "none"}, "notes_on_the_results": {"notes": ["As a check, a set that samples the zone more coarsely (2 special wavevectors, in supercells of up to 16 atoms) gives a mean coefficient of 8.6 × 10⁻⁶/K and a mean Grüneisen parameter of 0.94, both at 300 K. Along an axis the two sets' coefficients differ by up to 0.6 × 10⁻⁶/K. Both sets were chosen by the learned potentials PET-OMAD and PET-MAD, which give 11.0 and 9.7 × 10⁻⁶/K for the mean coefficient at 300 K, on structures that the potentials relaxed and DFT didn't.", "In the coarser set of wavevectors, the Grüneisen parameters of the groups of modes differ by up to 0.11, and their mean frequencies by up to 5%.", "Modes with a negative Grüneisen parameter cancel 17% of what the rest adds to the mean coefficient. In the coarser set that share is 13%.", "In DFT the crystal has no imaginary mode at the wavevectors that were calculated for these numbers, near the volume that zero-point motion gives it. It is stable throughout the zone in the learned potentials PET-OMAD, PET-MAD and PET-OMat, on structures that the potentials relaxed and DFT didn't.", "A separate calculation of its harmonic spectrum, by frozen waves, found no imaginary mode at its own wavevectors.", "The remaining notes are on the crystal's structure and ground state.", "The crystal lies 6 meV per atom above another structure of this formula, a measured one (COD 1540181) in space group F-43m."]}, "run_times": {"this_property": ["The learned potential PET-OMAD, relaxation, and quasi-harmonic phonons in supercells (4-atom unit cell): 66 s on 4 vCPUs (AMD EPYC).", "The learned potential PET-MAD, relaxation, and quasi-harmonic phonons in supercells (4-atom unit cell): 91 s on 4 vCPUs (AMD EPYC).", "The learned potential PET-OMat, relaxation, and quasi-harmonic phonons in supercells (4-atom unit cell): 68 s on 4 vCPUs (AMD EPYC).", "r²SCAN+rVV10 single point, 12 runs (4 atoms, 245 k-points): 6 to 8 s each on 4 vCPUs (AMD EPYC), summing to 86 s.", "r²SCAN+rVV10 single point, 80 runs (16 atoms): from 11 s to 26 s (both of those: 56 k-points) on 16 vCPUs, summing to 21 min.", "Together these used 6.0 vCPU-hours."]}}